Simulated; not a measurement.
{"formula": "CaCu6Sn6", "space_group": "Immm", "property": "Bader charges", "method": {"name": "r²SCAN, with Bader's analysis of the density", "program": "our DFT code", "known_error": "In our tests on over 100 crystals, our DFT code's and VASP's mean charges of an element differed by 0.01 e in the median, and by about 0.3 e at most, in perchlorates, where our DFT code's match a calculation with all the electrons."}, "notes": ["Sites are numbered by element in the order of the structure's list, and are given only where an element's atoms differ by 0.05 e or more.", "A Bader charge is not an oxidation state: in a salt it's usually smaller, and in an alloy it also counts how the atoms share the space.", "Our own script averages the atoms' charges, and gives any maximum of the density on a bond between two like atoms of a non-metal or metalloid to those atoms.", "Electrons between the atoms, as in an electride, count as an atom's unless the density has a maximum there.", "The values leave out spin–orbit coupling.", "The remaining notes are on the crystal's structure and ground state.", "r²SCAN puts grey tin, the reference for Sn, about 0.1 eV per atom too far below white tin, the metal (against the real difference in Mehl et al., arXiv:2010.07168). So a metal's formation energy can be about 0.1 eV too high for each Sn atom, as our fit to measured intermetallics also finds, with a wide scatter. That changes its energy above the hull only where elemental Sn is a competing phase."], "values": {"mean_charges_e": {"Ca": 1.31, "Cu": -0.13, "Sn": -0.09}, "charges_of_unlike_sites_e": {"Sn1": -0.11, "Sn2": 0.04, "Sn3": -0.19}, "mean_basin_volumes_Å3": {"Ca": 13.7, "Cu": 14.5, "Sn": 23.2}}, "structure": {"cell": {"a": 5.554, "b": 8.964, "c": 9.633}, "sites": [["Ca", "2a", 0, 0, 0], ["Cu", "4h", 0, 0.249, 0.5], ["Cu", "8k", 0.25, 0.25, 0.25], ["Sn", "4g", 0, 0.3387, 0], ["Sn", "4i", 0, 0, 0.3348], ["Sn", "4j", 0.5, 0, 0.1665]], "relaxed_in": "r²SCAN", "starting_structure": "a calculated one from the Alexandria database"}, "ground_state": {"method": "r²SCAN", "program": "our DFT code", "energy_above_hull_meV_per_atom": 103, "magnetic_order": "none"}, "run_times": {"this_property": ["Our DFT code, r²SCAN single point with Bader charges (13 atoms, 360 k-points): 12 s on 16 vCPUs (AMD EPYC)."]}}